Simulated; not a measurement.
{"formula": "C13H20BrNO2", "space_group": "P-1", "property": "Bader charges", "method": {"name": "r²SCAN+rVV10, with Bader's analysis of the density", "program": "our DFT code", "known_error": "In our tests on over 100 crystals, our DFT code's and VASP's mean charges of an element differed by 0.01 e in the median, and by about 0.3 e at most, in perchlorates, where our DFT code's match a calculation with all the electrons."}, "notes": ["Sites are numbered by element in the order of the structure's list, and are given only where an element's atoms differ by 0.05 e or more.", "A Bader charge is not an oxidation state: in a salt it's usually smaller, and in an alloy it also counts how the atoms share the space.", "Our own script averages the atoms' charges, and gives any maximum of the density on a bond between two like atoms of a non-metal or metalloid to those atoms.", "The remaining notes are on the crystal's structure and ground state.", "In a crystal of molecules, the gap in r²SCAN+rVV10 was typically 35 to 45% narrower than by G₀W₀ in our tests."], "values": {"mean_charges_e": {"C": 0.17, "H": 0.1, "O": -1.18, "N": -1.02, "Br": -0.75}, "charges_of_unlike_sites_e": {"C1": 0.2, "C2": 0.19, "C3": -0.03, "C4": -0.05, "C5": -0.03, "C6": 1.03, "C7": -0.05, "C8": 0.22, "C9": -0.05, "C10": 0.22, "C11": -0.02, "C12": 0.0, "C13": 0.54, "H1": 0.07, "H2": 0.1, "H3": 0.11, "H4": 0.11, "H5": 0.09, "H6": 0.07, "H7": 0.06, "H8": 0.08, "H9": 0.08, "H10": 0.07, "H11": 0.1, "H12": 0.08, "H13": 0.08, "H14": 0.04, "H15": -0.01, "H16": 0.11, "H17": 0.58, "H18": 0.1, "H19": 0.01, "H20": 0.05}, "mean_basin_volumes_Å3": {"C": 9.4, "H": 5.9, "O": 16.8, "N": 7.2, "Br": 41.7}}, "structure": {"cell": {"a": 7.396, "b": 6.877, "c": 13.819, "alpha": 88.44, "beta": 80.31, "gamma": 74.57}, "sites": [["C", "2i", 0.0187, 0.2183, 0.2554], ["C", "2i", 0.0233, 0.2153, 0.081], ["C", "2i", 0.0369, 0.2428, 0.4368], ["C", "2i", 0.0554, 0.2516, 0.6092], ["C", "2i", 0.0514, 0.7397, 0.4649], ["C", "2i", 0.0841, 0.7451, 0.639], ["C", "2i", 0.2336, 0.2185, 0.4137], ["C", "2i", 0.2208, 0.909, 0.8113], ["C", "2i", 0.2508, 0.2281, 0.5857], ["C", "2i", 0.2327, 0.5414, 0.817], ["C", "2i", 0.3394, 0.2135, 0.488], ["C", "2i", 0.3778, 0.8647, 0.8729], ["C", "2i", 0.452, 0.0482, 0.879], ["H", "2i", 0.0148, 0.7335, 0.3147], ["H", "2i", 0.0621, 0.7585, 0.9774], ["H", "2i", 0.1081, 0.3226, 0.2376], ["H", "2i", 0.1118, 0.0645, 0.2463], ["H", "2i", 0.1085, 0.3236, 0.0767], ["H", "2i", 0.1129, 0.0607, 0.0781], ["H", "2i", 0.1158, 0.053, 0.8321], ["H", "2i", 0.1414, 0.44, 0.8178], ["H", "2i", 0.204, 0.7193, 0.4482], ["H", "2i", 0.3059, 0.2032, 0.3381], ["H", "2i", 0.2798, 0.9109, 0.7339], ["H", "2i", 0.3024, 0.5184, 0.8813], ["H", "2i", 0.335, 0.2207, 0.6437], ["H", "2i", 0.3289, 0.823, 0.9479], ["H", "2i", 0.3398, 0.1721, 0.9189], ["H", "2i", 0.3367, 0.5215, 0.7503], ["H", "2i", 0.41, 0.7976, 0.2086], ["H", "2i", 0.4904, 0.1992, 0.4697], ["H", "2i", 0.4307, 0.988, 0.079], ["H", "2i", 0.4951, 0.7376, 0.8415], ["O", "2i", 0.257, 0.7071, 0.6186], ["O", "2i", 0.4851, 0.8917, 0.2171], ["N", "2i", 0.1069, 0.7531, 0.8217], ["Br", "2i", 0.2329, 0.6366, 0.1354]], "relaxed_in": "r²SCAN+rVV10", "starting_structure": "a measured one from the Crystallography Open Database"}, "ground_state": {"method": "r²SCAN+rVV10", "program": "our DFT code", "energy_above_hull_meV_per_atom": 165, "magnetic_order": "none"}, "notes_on_the_results": {"notes": ["The basins leave out 4% of the cell, where the density is under 0.001 electrons per bohr³.", "The remaining notes are on the crystal's structure and ground state.", "Its volume ends 7% smaller than in the measured structure from which it began. The calculation leaves out thermal and zero-point expansion."]}, "run_times": {"this_property": ["Our DFT code, r²SCAN+rVV10 single point with Bader charges (74 atoms, 72 k-points): 47 s on 16 vCPUs (AMD EPYC)."]}}